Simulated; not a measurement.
{"formula": "V2MnB2", "space_group": "Immm", "property": "magnetic moments under pressure", "method": {"name": "r²SCAN, from cells of slightly less and more volume with the shape and atoms relaxed, at 0 K", "program": "dft", "known_error": "In our tests of r²SCAN on three strongly magnetic metals, the net moment's fall with pressure was within 12% of the measured one in two of them, but three times too small in YFe₂, and in 29 crystals whose d ln m/d ln V was 1 or more, another meta-GGA found no magnetic order in half, and typically differed by a factor of two in the rest."}, "notes": ["The remaining notes are on the crystal's structure and ground state.", "r²SCAN can give a metal moments that are too large, or that the real one lacks, and can choose the wrong order."], "structure": {"cell": {"a": 3.086, "b": 4.574, "c": 6.766}, "sites": [["V", "4i", 0, 0, 0.2907], ["Mn", "2b", 0, 0.5, 0.5], ["B", "4g", 0, 0.3099, 0]], "relaxed_in": "r²SCAN", "starting_structure": "a guess, made by putting other elements into a known structure and scaling its cell"}, "values": {"log_moment_slope_with_log_volume": 5.56, "hydrostatic_bulk_modulus_GPa": 217}, "ground_state": {"method": "r²SCAN", "program": "dft", "energy_above_hull_meV_per_atom": 118, "magnetic_order": "antiferromagnetic"}, "notes_on_the_results": {"notes": ["With 2% less and more volume (steps of 0.02 in ln V), and the shape and atoms relaxed, in the same magnetic order, the pressure changes by +4.58 and −4.12 GPa, which is a bulk modulus of 217 GPa. Each 1% of volume changes a by 0.36%, b by 0.30% and c by 0.34%.", "The integral of the spin density's size, which is 0.61 μB per atom, changes by −11.32% when squeezed and by +10.91% when stretched, so d ln m/d ln V is 5.56.", "The remaining notes are on the crystal's structure and ground state.", "Another structure of this formula, one from Alexandria in space group P4/mbm, lies 71 meV per atom below the crystal."]}, "run_times": {"this_property": ["r²SCAN relaxation in a fixed cell, 8 runs (10 atoms, 936 k-points, spin-polarised): from 10 s to 20 s (both of those: 3 steps) on 16 vCPUs, summing to 2.3 min."]}}